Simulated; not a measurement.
{"material": "amorphous As₂₅S₇₅", "nominal_atomic_percent": {"As": 25.0, "S": 75.0}, "how_its_cells_were_made": "A learned potential (a NEP) cooled 6 melts of about 100 atoms (starting temperature 1200 K) at 0.7 K/ps, under 0.3 GPa, and another, PET-MAD, annealed them. VASP, in r²SCAN+rVV10 without spin, then relaxed each glass's atoms and volume at 0 K. The melts were cooled under a load, which was chosen to bring six trial glasses near their measured densities. So fast a quench leaves more disorder than a real glass has, and the composition may really crystallise or unmix.", "cells": 5, "density": {"method": "The volume that VASP's r²SCAN+rVV10 gave after the learned potential's quench.", "known_error": "It was about 4% under the measured density in 32 chalcogenide glasses and films.", "g_per_cm3": 2.62}, "thermal_conductivity": {"method": "Calculated by the harmonic theory of Allen and Feldman, in r²SCAN+rVV10 without spin, by our plane-wave PAW DFT code. That relaxed each cell's atoms again at its volume, to 0.003 eV/Å, and found its force constants by perturbation theory, at 300 eV and Γ. They were interpolated to 4×4×4 wavevectors, with the long-ranged forces of the Born charges. A mode's diffusivity sums its couplings to the others by the heat flux, and we gave that sum's delta function a Gaussian's standard deviation of 0.57 to 0.63 meV, which is four spacings of the lower half of the modes. The modes have Bose–Einstein statistics, and the structure is frozen at every temperature. Anharmonicity, the long free paths of sound waves, any electrons' heat and a film's interfaces are left out.", "known_error": "It usually reads low, and it failed its check on changes. For about 35 chalcogenide glasses and films at room temperature, it gave a median of about 0.75 of the measured value, and 0.6 to 1.15 for eight in ten. Most bulk selenides read about 0.7, as did Ge₂Sb₂Te₅, the best-measured film, while one laboratory's films and two Te-rich glasses mostly read high. It followed the changes among bulk Ge–Ga–Se glasses, but among like tellurides it did worse than assuming none. Other temperatures are unchecked, and many such glasses soften or crystallise below 600 K.", "numerical_tests": "In tests on about ten chalcogenide cells, another k-point moved the value at 300 K by up to 4%, and the recommended 500 eV by about 1% at most. Leaving out the Born charges' forces lowered it by 2 to 6%. VASP's force constants, with our own sum, gave 7% more in one cell. Twice the atoms moved GeSe₂'s by −1 ± 3%.", "cautions": ["Some of these results are doubtful; see the notes after them."], "at_300_k_w_per_m_k": 0.153, "its_standard_error_over_the_cells": 0.003, "by_cell_at_300_k_w_per_m_k": {"1": 0.148, "2": 0.147, "3": 0.15, "4": 0.158, "5": 0.164}, "thermal_diffusivity_at_300_k_mm2_per_s": 0.113, "by_temperature_w_per_m_k": {"100 K": 0.133, "150 K": 0.144, "200 K": 0.149, "250 K": 0.152, "300 K": 0.153, "400 K": 0.155, "500 K": 0.156, "600 K": 0.156}, "notes_on_the_results": {"cautions": ["In cells 1, 2 and 4, some interpolated modes away from Γ are imaginary, and are left out."]}}, "minimum_thermal_conductivity": {"method": "Cahill and Pohl's formula, for comparison, with the speeds of sound from Voigt's averages of VASP's r²SCAN+rVV10 elastic constants. For those a learned potential proposed how the ions follow a strain.", "known_error": "It reads high. For about 35 chalcogenides, the value at 300 K was a median 1.3 times the measured one, and 1.1 to 2.1 for eight in ten. Such cells' Young's moduli average about 14% under the measured ones, so the speeds are probably a little low.", "longitudinal_and_transverse_speeds_km_per_s": [2.44, 1.29], "at_300_k_w_per_m_k": 0.3, "at_high_temperature_w_per_m_k": 0.31}, "thermodynamics": {"method": "Our harmonic sums over the same r²SCAN+rVV10 modes of our DFT code, at constant volume.", "known_error": "They weren't checked against measurements. They leave out anharmonicity, expansion, the glass transition and the configurational entropy.", "heat_capacity_j_per_g_k": {"100 K": 0.315, "150 K": 0.404, "200 K": 0.461, "250 K": 0.496, "300 K": 0.519, "400 K": 0.544, "500 K": 0.557, "600 K": 0.565}, "vibrational_entropy_at_300_k_j_per_k_and_mole_of_atoms": 33.6, "zero_point_energy_mev_per_atom": 39.9}, "vibrations": {"method": "Our sums over the same harmonic r²SCAN+rVV10 modes and Allen–Feldman diffusivities of our DFT code, with the cells pooled. A participation ratio is 1 where all atoms share a mode's energy equally.", "known_error": "They weren't checked against measurements. In four cells of various glasses, VASP's wavenumbers agreed within about 5 cm⁻¹ (root mean square). So small a cell describes the lowest band poorly, and overstates a localised mode's participation ratio.", "columns": ["per cent of the modes", "their mean diffusivity in mm²/s", "per cent of the conductivity at 300 K", "their mean participation ratio at Γ", "per cent of the infrared intensity at Γ, by the Born charges of every cell"], "by_wavenumber_per_cm": {"0 to 50": [12.5, 0.356, 44.2, 0.47, 0.4], "50 to 100": [17.3, 0.179, 30.6, 0.44, 2.0], "100 to 150": [12.7, 0.095, 11.6, 0.33, 4.5], "150 to 200": [11.5, 0.052, 5.6, 0.23, 5.7], "200 to 250": [7.4, 0.016, 1.1, 0.11, 3.8], "250 to 300": [4.5, 0.02, 0.8, 0.07, 20.6], "300 to 350": [11.8, 0.04, 3.9, 0.14, 42.1], "350 to 400": [10.8, 0.025, 2.1, 0.11, 15.6], "400 to 450": [3.3, 0.004, 0.1, 0.05, 2.1], "450 to 500": [6.4, 0.002, 0.1, 0.03, 2.5], "500 to 550": [1.7, 0.003, 0.0, 0.03, 0.6], "550 to 600": [0.1, 0.0, 0.0, 0.02, 0.0]}}, "dielectric_response": {"method": "Perturbation theory in r²SCAN+rVV10 by our DFT code, on one shifted k-point, with the ions' part from the harmonic modes at Γ. One soft mode can dominate that part in a cell, so these are medians over every cell.", "known_error": "These weren't checked against measurements, and defect levels in a quenched cell's gap can inflate them. In 99 chalcogenide cells the electronic constant was a median 6% above that of a method in VASP, and the static one 9%.", "electronic_dielectric_constant": 5.27, "static_dielectric_constant": 6.65, "mean_born_charges_e": {"As": 1.7, "S": -0.57}}, "notes_on_the_results": {"remarks": ["One melt gave no relaxation. The relaxation stalled."]}, "run_times": ["r²SCAN+rVV10 relaxation, perturbation theory with a field and Allen–Feldman sums in our DFT code, 5 runs (97 to 103 atoms): 549 to 779 s each on 16 vCPUs (AMD EPYC)."]}